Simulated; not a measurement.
{"formula": "RaB2C2", "space_group": "I4/mcm", "property": "effective masses", "method": {"name": "r²SCAN without spin–orbit coupling or phonons, as the bare bands' conductivity masses, averaged over each edge's carriers at 300 K", "program": "The DFT code and BoltzTraP2 26.3.1"}, "notes": ["A carrier's mass is the harmonic mean over directions.", "The distance to the next band is the least at one k-point, among the states within 0.1 eV of the edge.", "Coordinates of k are in the reciprocal axes of the conventional cell.", "The remaining notes are on the crystal's structure and ground state.", "Nearly all the compounds of Ra from which the hull is built are copies of like elements' compounds, so a missing competing phase is likelier than usual."], "caution": "Some of these results are doubtful; see the notes after them.", "values": {"electron_mass_mₑ": 0.75, "electron_masses_by_direction_mₑ": {"in the ab plane": 0.61, "along c": 1.4}, "electron_density_of_states_mass_mₑ": 0.98, "effective_density_of_conduction_states_at_300_K_per_cm3": 2.4e+19, "conduction_bottom_at": "zone-boundary point k = (0, 0, 1)", "distance_to_the_next_conduction_band_eV": 1.01, "hole_mass_mₑ": 0.45, "hole_masses_by_direction_mₑ": {"in the ab plane": 0.37, "along c": 0.73}, "hole_density_of_states_mass_mₑ": 1.6, "effective_density_of_valence_states_at_300_K_per_cm3": 4.9e+19, "valence_top_at": "near k = (0.5, 0, 0)", "distance_to_the_next_valence_band_eV": 0.34}, "structure": {"cell": {"a": 5.443, "c": 9.463}, "sites": [["Ra", "4a", 0, 0, 0.25], ["B", "8h", 0.1405, 0.6405, 0], ["C", "8h", 0.343, 0.843, 0]], "relaxed_in": "r²SCAN", "starting_structure": "a calculated one, made by putting other elements into a structure from the Materials Project or the Crystallography Open Database, with its cell estimated from like compounds, by learned potentials and a fit to DFT's volumes"}, "ground_state": {"method": "r²SCAN", "program": "dft", "energy_above_hull_meV_per_atom": 48, "magnetic_order": "none"}, "notes_on_the_results": {"notes": ["The gap of these bands, 0.13 eV, is well under HSE06's with spin–orbit coupling, 0.39, so their edges may be other states than the real ones, or have other shapes.", "The remaining notes are on the crystal's structure and ground state.", "In r²SCAN, a gap as narrow as this crystal's is often half the real one, or less."], "on_the_method": {"known_error": "These bands' gap is far from HSE06's, which our tests don't cover, and a light band's mass can then be off by a factor of two or more."}}, "run_times": {"this_property": ["r²SCAN single point with band energies, 2 runs (10 atoms, 200 k-points): 9 s (bands at 2 k-points) and 12 s (bands at 50 k-points) on 4 vCPUs (Intel Xeon).", "r²SCAN single point with band energies, 5 runs (10 atoms, 200 k-points): from 8 s (bands at 320 k-points) to 12 s (bands at 248 k-points) on 16 vCPUs (Intel Xeon), summing to 49 s.", "BoltzTraP2, band interpolation and Boltzmann transport (10 atoms, 6 bands, 768 irreducible k-points): 33 s on 4 vCPUs (Intel Xeon).", "Together these used 17 vCPU-minutes."]}}